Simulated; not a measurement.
{"property": "core-level binding energies and their shifts (XPS)", "molecule": "SF4", "molecule_name": "sulfur tetrafluoride", "structure_from": "One conformer of a single free molecule, which r²SCAN+rVV10 in our DFT code relaxed from the learned potential OrbMol's. Some such vapours are largely dimers, and some of these compounds may never have been made.", "series": ["Core levels of fluorinating gases, as free molecules, changing the gas", "Core levels of compounds of S, as free molecules, changing the ligands", "Core levels of the compounds MF4, as free molecules, changing the central atom M"], "definition": "A binding energy is the energy that takes one electron out of that atom's core shell, with the other electrons relaxed and the nuclei held, as in the main line of an X-ray photoelectron spectrum (XPS). It counts from the vacuum level. A shift is this line less the other, so that a positive one is a higher binding energy. Its initial-state part is the change in the depth of the shell's Kohn–Sham level without a hole, and its final-state part is the rest, which is negative where the hole is better screened. Satellites, multiplets and vibrations are left out.", "method": "Plane-wave PAW DFT in VASP 6.6.1, in r²SCAN, HSE06, RPBE and PBEsol, all on that one structure, with a cutoff of 450 eV, real-space projectors, Gaussian smearing of 0.05 eV and a cube 14 Å wide, with the Coulomb kernel cut off. The PAW files are S_GW and F. Each energy is the difference of two self-consistent total energies, with and without the hole (ΔSCF). The hole is spherical and has no spin, and the rest of the core is frozen. The runs have no spin. The electron leaves the molecule. With a hole the bands' fillings are held, with few or no empty bands, so VASP's warnings of too few bands and of their order are expected. The energy is minimised until a step gains under 3 meV, or for at most 40 steps (twice, if those still gain over 30), in PBEsol from the ground state's orbitals, and then in each other functional from the last one's. That aims at the state which grows out of the ground state, though where the hole pulls an empty level down, electrons can drift into it. Charges are Bader's, from critic2, and count the hole's own. They're only a rough guide to a shift, since a hole makes its atom's basin swell, and the border between two atoms of one element moves easily.", "scale": "The calculation gives only differences, so each functional is made to match one measured line of each element, which no shift depends on: S 2p3/2 at 170.2 eV in H2S gas (as given by Jolly, 1980); F 1s at 694.31 eV in HF gas (as given by Beach, 1985).", "known_errors": "Our lab check was on free molecules. r²SCAN missed 90 measured shifts between two gases or two atoms of one by 0.14 eV on average, or 7% of their mean size (HSE06 by 0.16 eV, RPBE by 0.21 eV and PBEsol by 0.17 eV), and by 0.8 at most, and had the right sign in 86 of the 86 of 0.2 eV or more. That met our own marks. On the molecules by which we chose the PAW files, r²SCAN's shifts differed on average from those of all-electron PySCF, whose whole core relaxes, by 0.29 eV for S (6%; 6 molecules; 0.05 eV in the final-state part alone) and 0.03 eV for F (3%; 8 molecules; 0.01 eV in the final-state part alone). A line also depends on its structure: bonds 0.02 Å shorter moved one molecule's Hf 4f by 0.22 eV.", "second_code": "PySCF repeated the shifts on the same structures, also with a spherical hole that has no spin, but always in the line's own shell, and with the whole core relaxed. Its r²SCAN has all electrons, scalar relativity (X2C), and Dyall's triple-zeta basis, with its core functions on the hole's atom. That missed 84 of our check's measured shifts by 0.14 eV on average, or 7%, where VASP's r²SCAN missed them by 0.13. Its CCSD(T) correlates the valence of a Hartree–Fock state, in which our own script holds the hole as a fixed potential. It has no relativity, and def2-TZVP, which is uncontracted on the hole's atom. That missed 59 of our check's measured shifts by 0.07 eV on average, or 3%, where VASP's r²SCAN missed them by 0.10.", "lines": [{"line": "S 2p3/2", "atom": "S1", "which_is": "S bonded to 4 F", "atoms_like_it_with_itself": 1, "bond_lengths_ang": {"F": [1.56, 1.56, 1.66, 1.66]}, "binding_energy_eV": {"r²SCAN": 177.4, "HSE06": 177.76, "RPBE": 176.99, "PBEsol": 177.05}, "shifts": [{"from": "free H2S's S bonded to 2 H", "eV": {"r²SCAN": 7.2, "HSE06": 7.56, "RPBE": 6.79, "PBEsol": 6.85}, "initial-state_part_in_r²SCAN_eV": 7.0, "final-state_part_in_r²SCAN_eV": 0.2}], "that_shift_in_PySCF": {"eV": {"r²SCAN": 6.8, "CCSD(T)": 7.31}}, "in_r²SCAN": {"bader_charge_without_and_with_the_hole_e": [2.63, 2.3]}}, {"line": "F 1s", "atom": "F2", "which_is": "F bonded to S", "atoms_like_it_with_itself": 2, "bond_lengths_ang": {"S": [1.66]}, "binding_energy_eV": {"r²SCAN": 692.8, "HSE06": 692.75, "RPBE": 692.62, "PBEsol": 692.81}, "shifts": [{"from": "free HF's F bonded to H", "eV": {"r²SCAN": -1.51, "HSE06": -1.56, "RPBE": -1.69, "PBEsol": -1.5}, "initial-state_part_in_r²SCAN_eV": 0.58, "final-state_part_in_r²SCAN_eV": -2.09}], "that_shift_in_PySCF": {"eV": {"r²SCAN": -1.54, "CCSD(T)": -1.5}}, "in_r²SCAN": {"bader_charge_without_and_with_the_hole_e": [-0.65, 0.06]}}, {"line": "F 1s", "atom": "F3", "which_is": "F bonded to S", "atoms_like_it_with_itself": 2, "bond_lengths_ang": {"S": [1.56]}, "binding_energy_eV": {"r²SCAN": 695.08, "HSE06": 695.1, "RPBE": 694.79, "PBEsol": 694.96}, "shifts": [{"from": "free HF's F bonded to H", "eV": {"r²SCAN": 0.77, "HSE06": 0.79, "RPBE": 0.48, "PBEsol": 0.65}, "initial-state_part_in_r²SCAN_eV": 2.54, "final-state_part_in_r²SCAN_eV": -1.77}], "that_shift_in_PySCF": {"eV": {"r²SCAN": 0.78, "CCSD(T)": 0.93}}, "in_r²SCAN": {"bader_charge_without_and_with_the_hole_e": [-0.67, 0.05]}}], "agreement_of_the_functionals": {"shifts_whose_sign_they_agree_on": 3, "shifts_whose_sign_they_disagree_on": 0, "their_mean_span": "0.42 eV, or 13% of the shifts' mean size"}, "structure": {"about": "In Å. The atoms with lines are numbered.", "atoms": ["S1 0.00 0.00 0.00", "F2 -0.07 0.02 1.66", "F3 -1.23 0.96 0.00", "F -0.70 -1.40 0.05", "F -0.15 -0.07 -1.65"]}, "run_times": ["a molecule's ground state and core hole in PySCF, in r²SCAN, 3 runs (5 atoms): 39 to 62 s each on 16 vCPUs (AMD EPYC, Intel Xeon).", "a molecule's ground state and core hole in PySCF, in CCSD(T), 3 runs (5 atoms): 221 to 441 s each on 16 vCPUs (AMD EPYC, Intel Xeon)."]}